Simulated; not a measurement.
{"formula": "Cu2Ga2TeS3", "space_group": "C2", "property": "spin–orbit splittings at the band edges", "method": {"name": "r²SCAN with spin–orbit coupling", "program": "dft", "known_error": "In our tests on 11 semiconductors with no atom heavier than tellurium, r²SCAN's split-off energies were typically 5% under the measured ones (in Carrier and Wei, arXiv:cond-mat/0403409), while its gaps are usually too narrow, and its spin splittings have had only one test against measurement (Sakano et al., arXiv:1205.3005)."}, "notes": ["The bands, and so the gap, were made self-consistent with spin–orbit coupling, with no atom moved.", "Coordinates of k are in the reciprocal axes of the conventional cell.", "The remaining notes are on the crystal's structure and ground state.", "r²SCAN puts Cu's and Ag's filled d levels too high, so such a compound's gap is typically 0.6 to 1.1 eV too narrow, and can close."], "caution": "Some of these results are doubtful; see the notes after them.", "values": {"r²SCAN_gap_without_the_coupling_eV": 0.98, "r²SCAN_gap_with_the_coupling_eV": 0.96, "valence_top_at": "near k = (0.01, 0, 0)", "conduction_bottom_at": "near k = (0.01, 0, 0)", "valence_split_off_energy_eV": 0.11, "valence_spin_splitting_meV": 4, "valence_spin_splitting_coefficient_α_eV_Å": 0.33, "conduction_spin_splitting_meV": 4, "conduction_spin_splitting_coefficient_α_eV_Å": 0.32}, "structure": {"cell": {"a": 12.142, "b": 5.482, "c": 5.513, "beta": 116.33}, "sites": [["Cu", "4c", 0.1382, 0, 0.8627], ["Ga", "4c", 0.1302, 0.5418, 0.3959], ["Te", "2a", 0, 0.2591, 0], ["S", "2b", 0, 0.7797, 0.5], ["S", "4c", 0.2499, 0.277, 0.746]], "relaxed_in": "r²SCAN", "starting_structure": "a calculated one from the Open Quantum Materials Database"}, "ground_state": {"method": "r²SCAN", "program": "dft", "energy_above_hull_meV_per_atom": 42, "magnetic_order": "none"}, "notes_on_the_results": {"notes": ["r²SCAN's gap with the coupling, 0.96 eV, is well under HSE06's with spin–orbit coupling, 1.73, which can make the spin splittings many times too large.", "Without the coupling, the valence edge at Γ has three levels within 196 meV. With it, the second pair of levels there lies 94 meV lower than the first, and the third 228 meV lower. That fits one threefold level which the crystal field has split, with a split-off energy of 110 meV, though the levels' orbitals weren't examined.", "Without the coupling, the conduction edge isn't a threefold level that lies clear of the other bands, so it gets no split-off energy.", "Spins at the valence edge: the band's two branches lie 4.4 meV apart. The edge lies 0.007 Å⁻¹ from Γ, where time reversal makes them meet, and 1.1 meV higher than the band there. Near Γ they part by 2αk, with a linear coefficient α of 0.33 eV Å along [1 0 2], 0.12 along [0 1 0], and next to nothing at right angles to both. The spins mix Rashba's pattern with a radial one. Their component along any one axis makes up at most 89% of their squared length, with each direction of k weighted by its splitting squared. By the same measure, Rashba's pattern makes up 42%.", "Spins at the conduction edge: the band's two branches lie 3.8 meV apart. The edge lies 0.006 Å⁻¹ from Γ, where time reversal makes them meet, and under 1 meV lower than the band there. Near Γ they part by 2αk, with a linear coefficient α of 0.32 eV Å roughly along [1 0 1], 0.25 roughly along [0 0 1], and next to nothing at right angles to both. The spins circle round the point at right angles to k, in Rashba's pattern. Their component along any one axis makes up at most 61% of their squared length, with each direction of k weighted by its splitting squared. By the same measure, Rashba's pattern makes up 96%."]}, "run_times": {"this_property": ["r²SCAN+SOC single point with band energies (8 atoms, 96 k-points, with a search for the band edges over many further k-points): 2.8 min on 16 vCPUs (AMD EPYC)."]}}